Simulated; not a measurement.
{"property": "energy of a planar fault", "host": "Ni3Si", "host_structure": "L1₂", "fault": "antiphase boundary on (1 1 1), with a shift of 1/2[1 -1 0]", "series": ["The antiphase boundary on (1 1 1), with a shift of 1/2[1 -1 0] in L1₂ crystals", "Planar faults in L1₂ Ni3Si"], "definition": "The energy is the excess over the perfect crystal, for each unit of the fault's area.", "method": "r²SCAN, with plane waves and PAW, in a periodic cell of 48 atoms with no vacuum, and one fault in its 24 Å. The learned potential PET-MAD relaxed 4 shaken starts, and 4 in cells doubled in the plane. r²SCAN relaxed the ideal structure, the potential's lowest and a shake of the best, with the atoms and the cell's third vector free. No atom was added or removed. The plane waves faded out smoothly about a cutoff of 480 eV, with Gaussian smearing of 0.2 eV, and energies are taken to zero width. It was relaxed on 9×9×2 (generalised) k-points, and its energy is on 17×17×4 (generalised). The DFT code's search for lower electronic states ran on each final structure, on the coarser mesh, and included magnetic ones. PBEsol, RPBE and LDA repeated it as single points on r²SCAN's structures, at 360, 360 and 360 eV. The structures were scaled by 0.999 for PBEsol, 1.020 for RPBE and 0.990 for LDA, which brings the pure host to that functional's own volume. There is no spin–orbit coupling, and no vibration or temperature. Neighbours are listed out to 2.99 Å, or to 1.22 times the nearest one's distance if that is more.", "known_errors": "This method missed its check against measurements. On 15 faults in eight ordered metals the median error was 41% (57 mJ/m²), 13 were too high, seven of them twofold or more, and only 52 of 75 pairs were in the right order. Cells half as long again moved 14 faults' energies by 1.2 mJ/m² (0.5%) on average, and at most by 9 (2.5%). A search with about three times the starts changed none of 19 boundaries drawn at random. A metal's expansion is an estimate, corrected by the finer mesh's stress and a guessed stiffness, and can differ by 0.05 Å from its relaxed structure's.", "fault_energy_mJ_per_m2": {"r2SCAN": 543, "PBEsol": 552, "RPBE": 471, "LDA": 575}, "agreement": "The methods agree on the sign. They span 104, or 19% of their mean size.", "at_the_fault_r2SCAN": {"energy_for_each_cell_of_the_plane_meV": 704.5, "area_of_that_cell_ang2": 20.79, "on_the_coarser_mesh_mJ_per_m2": 544, "expansion_along_the_normal_ang": 0.04, "nearest_inequivalent_atoms": [{"element": "Ni", "height_ang": -2.98, "neighbours_ang": "1 Ni at 2.419, 1 Si at 2.420, 1 Ni at 2.435, 2 Ni at 2.443, 1 Si at 2.447, 1 Ni at 2.450, 1 Si at 2.455, 2 Ni at 2.457, 1 Ni at 2.464, 1 Si at 2.479", "bader_charge_e": -0.15}, {"element": "Ni", "height_ang": -2.96, "neighbours_ang": "1 Si at 2.359, 2 Ni at 2.441, 2 Si at 2.450, 4 Ni at 2.456, 1 Si at 2.463, 2 Ni at 2.513", "bader_charge_e": -0.19}, {"element": "Si", "height_ang": -2.96, "neighbours_ang": "1 Ni at 2.359, 2 Ni at 2.420, 3 Ni at 2.450, 2 Ni at 2.457, 2 Ni at 2.479, 2 Ni at 2.504", "bader_charge_e": 0.49}, {"element": "Ni", "height_ang": -1.05, "neighbours_ang": "1 Si at 2.359, 2 Ni at 2.419, 2 Ni at 2.429, 2 Ni at 2.446, 2 Si at 2.450, 2 Ni at 2.460, 1 Ni at 2.772", "bader_charge_e": -0.15}, {"element": "Si", "height_ang": -1.01, "neighbours_ang": "1 Ni at 2.359, 2 Ni at 2.385, 2 Ni at 2.430, 2 Ni at 2.450, 2 Ni at 2.455, 2 Ni at 2.473, 1 Si at 2.760", "bader_charge_e": 0.47}, {"element": "Ni", "height_ang": -0.91, "neighbours_ang": "1 Si at 2.385, 1 Ni at 2.429, 1 Si at 2.430, 1 Ni at 2.440, 1 Ni at 2.446, 3 Ni at 2.459, 1 Si at 2.473, 1 Si at 2.504, 1 Ni at 2.513, 1 Ni at 2.582", "bader_charge_e": -0.16}, {"element": "Ni", "height_ang": 1.01, "neighbours_ang": "1 Si at 2.385, 1 Ni at 2.429, 1 Si at 2.430, 1 Ni at 2.440, 1 Ni at 2.446, 3 Ni at 2.459, 1 Si at 2.473, 1 Si at 2.504, 1 Ni at 2.513, 1 Ni at 2.582", "bader_charge_e": -0.16}, {"element": "Si", "height_ang": 1.1, "neighbours_ang": "1 Ni at 2.359, 2 Ni at 2.385, 2 Ni at 2.430, 2 Ni at 2.450, 2 Ni at 2.455, 2 Ni at 2.473, 1 Si at 2.760", "bader_charge_e": 0.47}, {"element": "Ni", "height_ang": 1.14, "neighbours_ang": "1 Si at 2.359, 2 Ni at 2.419, 2 Ni at 2.429, 2 Ni at 2.446, 2 Si at 2.450, 2 Ni at 2.460, 1 Ni at 2.772", "bader_charge_e": -0.15}, {"element": "Ni", "height_ang": 3.06, "neighbours_ang": "1 Si at 2.359, 2 Ni at 2.441, 2 Si at 2.450, 4 Ni at 2.456, 1 Si at 2.463, 2 Ni at 2.513", "bader_charge_e": -0.19}]}, "starts_on_the_coarser_mesh_r2SCAN": [{"start": "the ideal structure", "atoms": 48, "energy_mJ_per_m2": 544, "sideways_move_from_the_ideal_ang": 0.16, "ended": "as the one given"}, {"start": "the potential's lowest", "atoms": 48, "energy_mJ_per_m2": 544, "sideways_move_from_the_ideal_ang": 0.14}, {"start": "a shake of the best", "atoms": 48, "energy_mJ_per_m2": 544, "sideways_move_from_the_ideal_ang": 0.15}], "perfect_crystal_r2SCAN": {"space_group": "Pm-3m (221)", "unstrained_cell_to_which_the_indices_refer": {"a_ang": 3.464, "b_ang": 3.464, "c_ang": 3.464, "alpha": 90.0, "beta": 90.0, "gamma": 90.0}, "bulk_modulus_at_fixed_shape_and_sites_GPa": 240, "atoms": [{"element": "Ni", "neighbours_ang": "8 Ni at 2.450, 4 Si at 2.450", "bader_charge_e": -0.16}, {"element": "Si", "neighbours_ang": "12 Ni at 2.450", "bader_charge_e": 0.48}]}, "structure_r2SCAN": {"space_group": "C2/m (12)", "cell_ang": [[4.899, 0.0, 0.0], [2.45, 4.243, 0.0], [-1.361, 2.043, 24.043]], "atoms_ang": ["Ni 3.743 3.575 0.980", "Ni 4.968 1.454 0.980", "Ni 6.193 3.576 0.978", "Si 2.518 1.454 0.980", "Ni 3.742 0.746 2.979", "Ni 2.518 2.868 2.979", "Ni 1.292 0.746 2.980", "Si 4.968 2.869 2.979", "Ni 1.294 2.161 4.979", "Ni 4.968 4.283 4.979", "Ni 3.744 2.162 4.979", "Si 2.520 4.284 4.981", "Ni 3.749 3.578 6.985", "Ni 4.973 1.458 6.985", "Ni 6.196 3.577 6.973", "Si 2.529 1.460 6.977", "Ni 6.191 4.980 8.976", "Ni 2.509 2.871 8.976", "Ni 3.750 4.993 8.990", "Si 4.988 2.880 8.988", "Ni 1.356 2.203 11.040", "Ni 5.036 4.316 11.040", "Ni 3.799 2.193 10.906", "Si 2.607 4.334 10.945", "Ni -0.132 1.333 12.961", "Ni 3.538 3.463 12.961", "Ni 2.325 1.342 13.095", "Si 1.067 3.445 13.056", "Ni 2.383 2.799 15.025", "Ni 6.065 4.907 15.025", "Ni 4.824 2.785 15.011", "Si 3.585 4.899 15.013", "Ni 4.825 4.200 17.016", "Ni 1.151 2.078 17.016", "Ni 2.378 4.201 17.028", "Si 3.595 2.075 17.024", "Ni 2.381 5.618 19.022", "Ni 3.606 3.496 19.022", "Ni 4.829 5.617 19.022", "Si 1.154 3.495 19.020", "Ni 2.382 2.789 21.022", "Ni 1.157 4.911 21.022", "Ni -0.067 2.790 21.021", "Si 3.605 4.910 21.022", "Ni 4.830 4.203 23.021", "Ni 1.156 2.082 23.021", "Ni 2.381 4.203 23.023", "Si 3.606 2.082 23.021"]}, "run_times": ["r²SCAN relaxation of the perfect crystal, in the DFT code (4 atoms): 31 s on 8 vCPUs (AMD EPYC).", "a search of a boundary's structures on the learned potential PET-MAD (48 atoms): 59 s on 16 vCPUs (AMD EPYC).", "r²SCAN relaxation of a fault, with single points of it and of the perfect crystal, in the DFT code (48 atoms): 1,524 s on 16 vCPUs (AMD EPYC).", "PBEsol search for the perfect crystal's volume, in the DFT code (4 atoms): 7 s on 8 vCPUs (AMD EPYC).", "PBEsol single points on r²SCAN's structures, in the DFT code (48 atoms): 221 s on 16 vCPUs (AMD EPYC).", "RPBE search for the perfect crystal's volume, in the DFT code (4 atoms): 10 s on 8 vCPUs (AMD EPYC).", "RPBE single points on r²SCAN's structures, in the DFT code (48 atoms): 218 s on 16 vCPUs (AMD EPYC).", "LDA search for the perfect crystal's volume, in the DFT code (4 atoms): 8 s on 8 vCPUs (AMD EPYC).", "LDA single points on r²SCAN's structures, in the DFT code (48 atoms): 253 s on 16 vCPUs (AMD EPYC)."]}